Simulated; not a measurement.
{"formula": "NiPdZn4", "space_group": "C2/m", "property": "orbital make-up of the electronic states", "method": {"name": "r²SCAN, with Löwdin's projections of the states", "program": "our DFT code", "known_error": "In our tests on 61 crystals, our DFT code and VASP agreed within 0.05 eV on a centre and 1 point on a share nine times in ten, but another choice of orbitals often changes a share by 10 to 60% of itself, and typically moves a centre by 0.1 eV, or by 0.3 for an early metal's d and 0.7 for a metal's p."}, "notes": ["Our DFT code projects the states on free atoms' orbitals, made orthogonal by Löwdin's method, and our own script averages over energy, so counts and shares are approximate.", "A shell's centre is the mean energy of the middle 80% of its filled states, over all its element's atoms, and its marks are the means around their 10% and 90% points. Its count includes its share of the bonds, so a formally empty shell has one too.", "In our tests against measurement (in arXiv:1505.05245 and arXiv:2007.11150), r²SCAN put the d states of Zn and Cd 1.6 to 3.2 eV too high.", "Energies are from the Fermi level, and states are counted down to −12 eV, or −17 for Zn 3d. A shell may have gaps between its marks, so its centre is a mean and needn't be a level. Weight in a distant band can pull a mark far out, and the centre too.", "Densities of states are of both spins, and are converged to about 5%, except beside narrow peaks and in dips. Those at the Fermi level are averaged over about 0.1 eV, so beside a steep edge they take in its tail."], "caution": "Some of these results are doubtful; see the notes after them.", "structure": {"cell": {"a": 8.497, "b": 3.589, "c": 5.448, "beta": 108.57}, "sites": [["Ni", "2a", 0, 0, 0], ["Pd", "2c", 0, 0, 0.5], ["Zn", "4i", 0.3348, 0, 0.1588], ["Zn", "4i", 0.3392, 0, 0.6802]], "relaxed_in": "r²SCAN", "starting_structure": "a calculated one from the Alexandria database"}, "values": {"filled_shells": {"Ni 3d": {"electrons_per_atom": 9.1, "centre_eV": -1.7, "lower_mark_eV": -3.2, "upper_mark_eV": -1.0}, "Pd 4d": {"electrons_per_atom": 9.6, "centre_eV": -3.61, "lower_mark_eV": -5.8, "upper_mark_eV": -2.0}, "Zn 3d": {"electrons_per_atom": 10.0, "centre_eV": -7.76, "lower_mark_eV": -8.4, "upper_mark_eV": -7.1}}, "states_at_the_fermi_level_per_eV_per_atom": 0.31, "mean_states_per_eV_per_atom_in_ranges_from_the_fermi_level": {"−1.5 to 0 eV": 0.59, "−0.3 to 0 eV": 0.31, "0 to 0.3 eV": 0.35, "0 to 1.5 eV": 0.28}, "shares_at_the_fermi_level_percent": {"Ni 3d": 26, "Pd 4d": 9, "Zn 3d": 1, "the rest": 64}, "states_at_the_fermi_level_per_eV_per_atom_of_its_element": {"Ni 3d": 0.48, "Pd 4d": 0.16, "Zn 3d": 0.007}}, "ground_state": {"method": "r²SCAN", "program": "our DFT code", "energy_above_hull_meV_per_atom": 52, "magnetic_order": "none"}, "notes_on_the_results": {"notes": ["Within 1.5 eV of the Fermi level the density of states, per eV and atom and averaged over about 0.1 eV, is highest (1.64) at the lower end of that range. Within 1.5 eV of the Fermi level it is lowest (0.22) at +1.40 eV.", "The rest of the states lies in shells that aren't named, such as most elements' outer s, or in no orbital, as between the atoms. At the Fermi level it is so large that the named shells are a poor description. Most metals' empty p shells aren't projected on, so their neighbours' counts and shares take in part of that weight."]}, "run_times": {"this_property": ["Our DFT code, r²SCAN single point with density of states (6 atoms, 847 k-points, 5,200-point k-mesh for the density of states): 21 s on 16 vCPUs (AMD EPYC)."]}}